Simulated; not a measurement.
{"fragment": "SiH3SiH2SiH2", "formula": "Si3H7", "face": "CoSi(100)", "about": "Part of a network of reactions for the thermal atomic layer deposition of CoSi on itself. The slab was cut from the crystal at rev-vdW-DF2's lattice (a = 4.419 Å), and is 7.5 Å thick, with its lowest 50% of atoms held and Co and Si outermost. In rev-vdW-DF2 it had the lowest surface energy, by only 1 to 3%, of 29 endings of 6 low-index faces that aren't polar, each in its smallest cell, at chemical potentials midway between those of the film's equilibria with its two neighbouring solids. In rev-vdW-DF2's tests of this slab with Cl, CO and an adatom, a finer k-mesh than the energies' moved an energy of adsorption by up to 0.008 eV (0.5%), a wider cell (where the site was the same) by 0.005 eV (0.3%), and more held layers by 0.01 eV (0.7%), where the percentages are of those energies' mean size. The clean slab has no moment in rev-vdW-DF2, but r²SCAN+rVV10 has a magnetic state that is 20 meV an atom lower, which isn't used.", "method": "Plane-wave PAW DFT. rev-vdW-DF2 made the structures and vibrations, from starts that learned potentials proposed, and r²SCAN+rVV10, optB88-vdW and RPBE are single points on those structures. optB88-vdW is close kin to rev-vdW-DF2, so their agreement shows little, and RPBE has no dispersion, so it binds large fragments too weakly. A star marks what is adsorbed. Each fragment is alone in its cell on a clean face, where a film that grows is crowded and rough. Energies are electronic, with no zero-point energy unless they say so. The slab is Co48Si48, with its lowest 48 atoms held, in a cell of 1.17 nm² by 25 Å, with a dipole correction. Its k-mesh is 2×2 shifted for structures and 3×3 for energies, which are extrapolated from a Gaussian smearing of 0.2 eV. Each energy had a search for lower electronic states. rev-vdW-DF2's also tested for a magnet, and the other methods have spin only where it found one. Free molecules and solids were relaxed in rev-vdW-DF2 too, in cells and meshes of their own, and each method has one cutoff for them and the slab. Atoms count as bonded within 1.22 times the sum of their covalent radii plus 0.1 Å, and hollows of different stacking aren't told apart. Wavenumbers are with the slab held still, so by the reduced mass the stretch of a bond to one of its atoms is too low, by up to about half where that atom is much the lighter.", "search": "The learned potential PET-MAD relaxed 112 starts, which were made by docking it at random sites. It then tried 64 changes to the lowest. Another learned potential relaxed 144 more starts. DFT relaxed 3 of the proposed structures.", "known_errors": ["Against 9 binding energies of H, O and small molecules on Ru, Rh and Ir, derived from measurements, the mean absolute error was 0.33 eV (29% of the mean size) in rev-vdW-DF2, 0.49 (43%) in r²SCAN+rVV10, 0.33 (29%) in optB88-vdW and 0.29 (25%) in RPBE. In rev-vdW-DF2, all of them were too strong. RPBE's error is mostly that of NH₃ and two alkanes, which it binds too weakly or not at all. In rev-vdW-DF2, 7 differences between them of over 0.2 eV (0.61 on average) were 25% off, and 100% had the right sign. So rev-vdW-DF2 missed our pass mark (0.2 eV and 25%, with differences under 50% off and 85% right in sign). Trends between faces are barely tested. No measured case had a halogen, a precursor or a large ligand, or was on Mo or a compound.", "A random 75 early fragments were searched again, about three times as hard and from another seed. In rev-vdW-DF2 that found a state over 0.1 eV lower (3% of a mean formation energy) in 6 of them, by at most 0.8 eV. The larger ones among them had had about 50 to 65 starts on PET-MAD, where later ones have 112."], "first_starts_that_became_something_else_on_PET-MAD": {"SiH2SiH2SiH2* + H*": 19, "SiH3SiH2* + SiH2*": 3, "SiH3SiHSiH3*": 3, "SiH3SiHSiH2* + H*": 2, "others": 3}, "formation_energy_eV": {"reaction": "3 SiH4(g) → SiH3SiH2SiH2* + 2.5 H2(g)", "rev-vdW-DF2": -3.41, "r²SCAN+rVV10": -3.95, "optB88-vdW": -2.95, "RPBE": -2.03, "range": "1.92 eV, 62% of their mean size (1.00 eV without RPBE)", "signs": "agree"}, "in_rev-vdW-DF2": {"bonded": "Si to 2 Co and 2 Si; H to 1 Co (×3); Si to 1 Co and 1 Si (×2)", "bonds_to_the_slab_Å": {"Si1–Co(s)": [2.27, 2.38], "Si1–Si(s)": [2.73, 2.8], "H3–Co(s)": [1.57], "Si4–Co(s)": [2.25], "Si4–Si(s)": [2.47], "H6–Co(s)": [1.52], "Si7–Co(s)": [2.28], "Si7–Si(s)": [2.42], "H8–Co(s)": [1.55]}, "own_bonds_Å": {"Si1–H2": 1.5, "Si1–H3": 1.75, "Si1–Si4": 2.37, "Si4–H5": 1.5, "Si4–H6": 1.9, "Si4–Si7": 2.72, "Si7–H8": 1.75, "Si7–H9": 1.5, "Si7–H10": 1.5}, "bader_charge_e": 0.1, "bader_charges_e": {"Si1": 1.15, "Si4": 0.89, "Si7": 1.62}, "work_function_eV": {"clean": 4.79, "with_it": 4.59}, "d_band_centre_of_the_bonded_atoms_when_clean_eV": -1.12, "largest_move_of_a_slab_atom_Å": 0.16, "wavenumbers_cm-1": "96 163 174 194 238 284 298 321 391 404 416 445 454 474 570 590 613 655 664 740 887 937 981 1649 1733 1846 2064 2070 2116 2132", "poses_and_their_eV_above_it_on_the_structures_mesh": [["Si to 2 Co and 2 Si; H to 1 Co (×3); Si to 1 Co and 1 Si (×2)", 0.0], ["Si to 2 Co and 3 Si; H to 1 Co (×3); Si to 1 Co (×2)", 0.19]], "structure_Å": "Si1 0.00 0.00 1.48; H2 -1.03 0.13 2.57; H3 0.27 -1.72 1.61; Si4 2.00 1.19 1.93; H5 2.42 1.37 3.36; H6 3.76 1.73 1.44; Si7 0.70 3.57 2.07; H8 0.12 5.13 1.51; H9 1.90 4.10 2.79; H10 -0.36 3.17 3.04; Co(s) -0.47 0.76 -0.72; Si(s) 1.68 -0.22 -0.75; Si(s) -2.11 -0.80 -0.06; Co(s) 0.12 -1.75 0.04; Si(s) 1.09 2.40 -0.02; Co(s) 3.26 1.30 0.07; Co(s) 0.10 4.53 0.08"}, "doubts": ["Some of these results are doubtful; see the notes after them."], "notes_on_the_results": {"doubts": ["In DFT 1 of its 3 starts didn't stay whole, and the lowest of those became SiH3SiHSiH2* + H*, so this minimum may be a high and short-lived one, whose energy is no guide to how strongly the face binds it."]}, "run_times": ["a search for a fragment's poses with the learned potential PET-MAD (106 atoms): 1,132 s on 16 vCPUs (AMD EPYC).", "relaxations with a learned potential, and not DFT (106 atoms): 19 s on one shared H100.", "rev-vdW-DF2 relaxation of a slab, 4 runs (96 to 106 atoms): 26 to 244 s each on 16 vCPUs (AMD EPYC).", "rev-vdW-DF2 single point on a slab, with a search for lower electronic states, 3 runs (96 to 106 atoms): 18 to 588 s each on 16 vCPUs (AMD EPYC).", "r²SCAN+rVV10 single point on a slab, with a search for lower electronic states, 2 runs (96 to 106 atoms): 173 to 232 s each on 16 vCPUs (AMD EPYC, Intel Xeon).", "optB88-vdW single point on a slab, with a search for lower electronic states, 2 runs (96 to 106 atoms): 42 to 46 s each on 16 vCPUs (AMD EPYC).", "RPBE single point on a slab, with a search for lower electronic states, 2 runs (96 to 106 atoms): 36 to 56 s each on 16 vCPUs (AMD EPYC).", "rev-vdW-DF2 force constants of an adsorbate by finite differences in the DFT code, 2 runs (106 atoms): 482 to 557 s each on 16 vCPUs (AMD EPYC)."]}